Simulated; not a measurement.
{"formula": "LiTlP2O7", "space_group": "P2_1", "property": "spin–orbit splittings at the band edges", "method": {"name": "r²SCAN with spin–orbit coupling", "program": "dft", "known_error": "In our tests on 11 semiconductors with no atom heavier than tellurium, r²SCAN's split-off energies were typically 5% under the measured ones (in Carrier and Wei, arXiv:cond-mat/0403409), while its gaps are usually too narrow, and its spin splittings have had only one test against measurement (Sakano et al., arXiv:1205.3005)."}, "notes": ["The bands, and so the gap, were made self-consistent with spin–orbit coupling, with no atom moved.", "Coordinates of k are in the reciprocal axes of the conventional cell.", "The remaining notes are on the crystal's structure and ground state.", "The gap in r²SCAN is typically 20 to 30% too narrow, by our tests."], "structure": {"cell": {"a": 4.908, "b": 8.637, "c": 7.219, "beta": 110}, "sites": [["Li", "2a", 0.1867, 0, 0.1589], ["Tl", "2a", 0.2149, 0.3543, 0.2385], ["P", "2a", 0.1887, 0.0644, 0.5753], ["P", "2a", 0.4103, 0.6737, 0.0384], ["O", "2a", 0.0962, 0.5528, 0.3865], ["O", "2a", 0.1503, 0.1347, 0.3744], ["O", "2a", 0.2283, 0.5268, 0.0057], ["O", "2a", 0.227, 0.8207, 0.0046], ["O", "2a", 0.3321, 0.9063, 0.5943], ["O", "2a", 0.383, 0.1687, 0.0772], ["O", "2a", 0.3974, 0.184, 0.7308]], "relaxed_in": "r²SCAN", "starting_structure": "a guess, made by putting other elements into another crystal's structure, and relaxing or resizing it with learned potentials"}, "values": {"r²SCAN_gap_without_the_coupling_eV": 3.12, "r²SCAN_gap_with_the_coupling_eV": 3.12, "valence_top_at": "near k = (0.5, 0, −0.33)", "conduction_bottom_at": "Γ", "valence_spin_splitting_meV": 10, "valence_spin_splitting_coefficient_α_eV_Å": 0.08, "conduction_spin_splitting_meV": 0, "conduction_spin_splitting_coefficient_α_eV_Å": "under 0.05"}, "ground_state": {"method": "r²SCAN", "program": "dft", "energy_above_hull_meV_per_atom": 0, "magnetic_order": "none"}, "notes_on_the_results": {"notes": ["Without the coupling, neither edge is a threefold level that lies clear of the other bands, so no split-off energy is given.", "Spins at the valence edge: the band's two branches lie 10 meV apart. The edge lies 0.154 Å⁻¹ from the zone-boundary point k = (0.5, 0, −0.5), where time reversal makes them meet, and 3.3 meV higher than the band there. Near that point they part by 2αk, with a linear coefficient α of 0.08 eV Å along [3 0 −2] and next to nothing across it. The spins keep mostly to one axis, along [3 0 1]. Their component along it makes up 99% of their squared length, with each direction of k weighted by its splitting squared. Rashba's pattern makes up 46% of the spins' squared length, with the same weights.", "Spins at the conduction edge: the band's two branches lie within 1 meV of each other. Near Γ they have no splitting that is linear in k, or one with a coefficient under 0.05 eV Å. The fit gives about 0.013, which is too small to be resolved here."]}, "run_times": {"this_property": ["r²SCAN+SOC single point with band energies (22 atoms, 40 k-points, with a search for the band edges over many further k-points): 2.1 min on 16 vCPUs (Intel Xeon)."]}}